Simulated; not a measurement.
{"formula": "BaHgIn3", "space_group": "I4mm", "property": "relaxed structure and formation energy", "method": {"name": "r²SCAN", "program": "our DFT code", "known_error": "On alloys and other crystals with few anions or none in our tests, it missed measured formation enthalpies by 0.05 eV per atom and volumes by 1.5% on average. Its competing phases and elements may have used any of our builds. Put on one zero, their energies agreed within 0.13 meV per atom in nine of ten, but about one magnetic run in fifty ended in another state."}, "notes": ["A learned potential took the relaxation's first steps, and DFT finished it. No distortion of lower symmetry was looked for, except any that an order of spins or orbitals brings, so the crystal may be unstable against one.", "The values with spin–orbit coupling rest on a further run, with no atom moved. All the others leave it out. In our tests on six compounds, our DFT code and VASP differed by 0.01 eV per atom on average in the coupling's effect on the formation energy.", "The hull is built from a list of measured and predicted phases of these elements, in the same method. Most of those were relaxed by a learned potential and then loosely by DFT, which in a few left the potential's cell as it was.", "The states at the Fermi level are averaged over about 0.1 eV.", "A label such as In1 counts that element's sites, in the structure's order.", "Our list of phases has no other structure of this formula, so none was compared."], "values": {"formation_energy_eV_per_atom": -0.511, "energy_above_hull_meV_per_atom": 0, "cohesive_energy_eV_per_atom": 2.45, "band_gap_eV": 0.0, "states_at_fermi_level_per_eV_per_atom": 0.38, "unenhanced_sommerfeld_coefficient_mJ_per_K2_per_mol_of_atoms": 0.88, "density_g_per_cm3": 7.7, "volume_Å3_per_atom": 29.45, "magnetic_order": "none", "formation_energy_with_spin_orbit_eV_per_atom": -0.537, "band_gap_with_spin_orbit_eV": 0.0, "states_at_fermi_level_with_spin_orbit_per_eV_per_atom": 0.36, "dimensions_of_bonding": 3, "is_polar": true, "nearest_neighbours_Å": {"Hg–In": 2.81, "Ba–Hg": 3.72}, "neighbours": {"Ba": "4 Hg at 3.72 Å and 12 In (4 at 3.75, 4 at 3.87 and 4 at 3.98 Å)", "Hg": "5 In (1 at 2.81 and 4 at 2.94 Å) and 4 Ba at 3.72 Å", "In1": "1 Hg at 2.81 Å, 4 In at 2.98 Å and 4 Ba at 3.75 Å", "In2": "2 Hg at 2.94 Å, 6 In (2 at 2.98 and 4 at 3.46 Å) and 4 Ba (2 at 3.87 and 2 at 3.98 Å) [distorted cuboctahedron]"}, "lowest_mixture_of_other_formulas": [{"formula": "Ba2Hg3In5", "space_group": "Ibam", "share_of_atoms": 0.667, "formation_energy_eV_per_atom": -0.498, "structure_is_from": "Alexandria"}, {"formula": "BaIn4", "space_group": "I4/mmm", "share_of_atoms": 0.333, "formation_energy_eV_per_atom": -0.513, "structure_is_from": "the Materials Project"}], "energy_above_that_mixture_meV_per_atom": -8}, "structure": {"cell": {"a": 4.895, "c": 12.289}, "sites": [["Ba", "2a", 0, 0, 0], ["Hg", "2a", 0, 0, 0.3889], ["In", "2a", 0, 0, 0.6174], ["In", "4b", 0, 0.5, 0.2558]], "relaxed_in": "r²SCAN", "before_relaxation": {"source": "a calculated one, made by putting other elements into a structure from the Materials Project or the Crystallography Open Database and relaxing it with the learned potential PET-OMat", "space_group": "I4mm", "cell": {"a": 4.934, "c": 12.62}, "sites": [["Ba", "2a", 0, 0, 0], ["Hg", "2a", 0, 0, 0.3892], ["In", "2a", 0, 0, 0.6151], ["In", "4b", 0, 0.5, 0.2536]]}}, "notes_on_the_results": {"notes": ["The formation energy is relative to bcc Ba, solid Hg and tetragonal In.", "The relaxed crystal is itself among the listed phases, one built by analogy with a form of BaZnIn₃.", "No moments survive from a start with parallel spins."]}, "run_times": {"relaxation_and_ground_state": ["Our DFT code, r²SCAN single point, 4 runs (5 atoms): from 8 s (200 k-points, light settings) to 17 s (576 k-points) on 4 vCPUs (Intel Xeon), summing to 50 s.", "Our DFT code, r²SCAN relaxation (5 atoms, 243 k-points, 4 steps): 15 s on 4 vCPUs (Intel Xeon).", "Our DFT code, r²SCAN single point with band energies (5 atoms, 288 k-points, bands at 153 k-points): 34 s on 4 vCPUs (Intel Xeon).", "Our DFT code, r²SCAN single point with density of states (5 atoms, 147 k-points, 1,176-point k-mesh for the density of states): 24 s on 4 vCPUs (Intel Xeon).", "Our DFT code, r²SCAN+SOC single point with density of states (5 atoms, 147 k-points, 1,176-point k-mesh for the density of states): 21 s on 16 vCPUs (Intel Xeon).", "Together these used 14 vCPU-minutes."]}}